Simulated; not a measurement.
{"material": "amorphous MgAl₂O₄", "defect": "interstitial C", "method": "These results are calculated by density functional theory, in the hybrid HSE06 unless a key names another functional. The film is modelled by 6 periodic cells, with no surface, which were chosen from 8 for a low energy and a wide gap. First the learned potential PET-MAD-S 1.6 quenched them from the melt at about 60 K/ps, with springs to keep hot anions from pairing. r²SCAN then aged each by keeping whichever of over 100 local disturbances lowered it, and r²SCAN+rVV10 relaxed it to zero stress. Plain r²SCAN then relaxed its atoms once more. Each site is a random hollow of a cell. The film only relaxes about the defect, and isn't melted or annealed with it, so an impurity that was there during growth may be bonded otherwise. The search can move the defect by a bond or more, and to another place at each charge. Our plane-wave PAW DFT code relaxed each charge at fixed volume and spin, first in r²SCAN (500 eV) from distorted starts and from the neighbouring charges' structures, and then in HSE06 (450 eV) from the best of those, at the k-point (¼, ¼, ¼), with Γ too for the band edges. Spin–orbit coupling and zero-point motion are left out. Charged cells have Kumagai and Oba's correction, and vertical levels that of Gake et al., both in our own code, with the film's dielectric constants from perturbation theory in r²SCAN, at Γ in one to three of its cells.", "known_error": "In our tests, mostly on vacancies, H and main-group guests in oxides and nitrides, a site's thermodynamic level in HSE06 moved by 0.05 eV in VASP at the same structures (root mean square), by 0.2 in a cell four times as large, and by 0.2 with 60% more starts, which moved a mean of six sites by 0.1. Most hardly moved, and a few by 1 eV or more. Those starts moved HSE06's vertical levels by 0.4 eV, and formation energies in both HSE06 and r²SCAN by 0.2, apart from two sites in Si₃N₄. Where we compared them, HSE06's gaps of such cells lay from about 1.5 eV under measured ones (SiO₂ and AlN) to about 1 over (Nb₂O₅), so whether a level near an edge is in a real film's gap isn't settled.", "check_against_measurements": "In HSE06, eleven vertical levels in amorphous oxides were 0.9 eV from measured absorption, photoemission and detrapping energies (root mean square), which misses our bar of 0.6, though an absorption also has the attraction that these leave out. The error in a change was 1.2 eV, against 2.1 for predicting none. HSE06's thermodynamic levels in two silicate glasses failed against redox potentials in melts: under 80% of pairs were in order, and changes were worse than predicting none. A melt compensates each charge and these cells don't, and the errors follow the defect's charge, by about 1 eV for each unit.", "definitions": "A level is the Fermi level at which two relaxed charges are equal in energy, whatever barrier lies between them. A vertical level keeps the atoms of its first charge, and has no attraction between electron and hole. Each method's edges are its own highest filled and lowest empty levels of the same cell with nothing added. They can be tail states, and they and the film's own traps can lie on the miscoordinated atoms that a fast quench leaves. U is the level at which a charge gains an electron less that at which it loses one. It is given only at sites where every carrier is on or beside the defect, and the spin on the C changes in both steps with no bond between anions made or broken, so its mean needn't be the difference of the mean levels. A carrier counts as spread if under about half of it lies in a sphere of 15 atoms' volume. So small a cell can't hold a shallow, hydrogen-like state. A state with no unpaired electron is spin-restricted. Each method has its own state of each charge, which is the lowest that it found, except that one with a spread carrier has to be 0.7 eV lower to count, and one with a carrier trapped elsewhere 0.5 eV. Charges that weren't tried can be lower, as the film itself can trap further carriers. A bond is any contact within 0.45 Å of the covalent radii's sum that no third atom bridges at over 80°. Formation energies have the Fermi level at the method's own valence edge, and exchange atoms with graphite. They leave out what the glass itself gained, where undoing the defect shows a gain. If the C held all the change, its formal valence would be the charge.", "charges_tried": ["+3", "+2", "+1", "0", "−1", "−2", "−3"], "charges_left_out_as_too_large_for_the_cell": ["+4", "−4"], "sites": 6, "levels": [{"charges": "+3/+2", "above_valence_edge_in_hse06_ev": {"mean": 0.81, "standard_deviation": 0.41, "sites": 6}, "below_conduction_edge_in_hse06_ev": {"mean": 4.36, "standard_deviation": 0.38, "sites": 6}, "above_valence_edge_by_site_in_hse06_ev": [0.75, 1.33, 1.11, 0.2, 0.52, 0.97], "above_valence_edge_in_r2scan_ev": {"mean": 0.02, "standard_deviation": 0.41, "sites": 6}}, {"charges": "+2/+1", "above_valence_edge_in_hse06_ev": {"mean": 3.52, "standard_deviation": 0.35, "sites": 6}, "below_conduction_edge_in_hse06_ev": {"mean": 1.65, "standard_deviation": 0.31, "sites": 6}, "above_valence_edge_by_site_in_hse06_ev": [3.58, 3.59, 3.9, 2.98, 3.81, 3.27], "above_valence_edge_in_r2scan_ev": {"mean": 2.53, "standard_deviation": 0.37, "sites": 6}}, {"charges": "+1/0", "above_valence_edge_in_hse06_ev": {"mean": 3.09, "standard_deviation": 0.54, "sites": 6}, "below_conduction_edge_in_hse06_ev": {"mean": 2.09, "standard_deviation": 0.6, "sites": 6}, "above_valence_edge_by_site_in_hse06_ev": [3.13, 2.86, 2.52, 2.58, 3.57, 3.87], "above_valence_edge_in_r2scan_ev": {"mean": 2.29, "standard_deviation": 0.47, "sites": 6}, "notes_on_hse06": ["At 1 of the 6 sites neither charge is the lowest anywhere in the gap."]}, {"charges": "0/−1", "above_valence_edge_in_hse06_ev": {"mean": 3.49, "standard_deviation": 0.24, "sites": 6}, "below_conduction_edge_in_hse06_ev": {"mean": 1.68, "standard_deviation": 0.11, "sites": 6}, "above_valence_edge_by_site_in_hse06_ev": [3.77, 3.77, 3.33, 3.34, 3.55, 3.19], "above_valence_edge_in_r2scan_ev": {"mean": 2.52, "standard_deviation": 0.26, "sites": 6}, "notes_on_hse06": ["At 1 of the 6 sites neither charge is the lowest anywhere in the gap."]}, {"charges": "−1/−2", "above_valence_edge_in_hse06_ev": {"mean": 4.37, "standard_deviation": 0.65, "sites": 6}, "below_conduction_edge_in_hse06_ev": {"mean": 0.81, "standard_deviation": 0.56, "sites": 6}, "above_valence_edge_by_site_in_hse06_ev": [4.42, 5.1, 4.05, 4.23, 5.05, 3.37], "above_valence_edge_in_r2scan_ev": {"mean": 3.5, "standard_deviation": 0.67, "sites": 6}}, {"charges": "−2/−3", "above_valence_edge_in_hse06_ev": {"mean": 4.21, "standard_deviation": 0.54, "sites": 6}, "below_conduction_edge_in_hse06_ev": {"mean": 0.96, "standard_deviation": 0.52, "sites": 6}, "above_valence_edge_by_site_in_hse06_ev": [4.85, 3.88, 4.79, 3.46, 4.04, 4.26], "above_valence_edge_in_r2scan_ev": {"mean": 3.22, "standard_deviation": 0.58, "sites": 6}}, {"charges": "+2/0", "above_valence_edge_in_hse06_ev": {"mean": 3.3, "standard_deviation": 0.32, "sites": 6}, "below_conduction_edge_in_hse06_ev": {"mean": 1.87, "standard_deviation": 0.35, "sites": 6}, "above_valence_edge_by_site_in_hse06_ev": [3.35, 3.23, 3.21, 2.78, 3.69, 3.57], "above_valence_edge_in_r2scan_ev": {"mean": 2.41, "standard_deviation": 0.29, "sites": 6}}, {"charges": "+1/−1", "above_valence_edge_in_hse06_ev": {"mean": 3.29, "standard_deviation": 0.28, "sites": 6}, "below_conduction_edge_in_hse06_ev": {"mean": 1.88, "standard_deviation": 0.3, "sites": 6}, "above_valence_edge_by_site_in_hse06_ev": [3.45, 3.31, 2.92, 2.96, 3.56, 3.53], "above_valence_edge_in_r2scan_ev": {"mean": 2.4, "standard_deviation": 0.25, "sites": 6}}, {"charges": "−1/−3", "above_valence_edge_in_hse06_ev": {"mean": 4.29, "standard_deviation": 0.37, "sites": 6}, "below_conduction_edge_in_hse06_ev": {"mean": 0.88, "standard_deviation": 0.27, "sites": 6}, "above_valence_edge_by_site_in_hse06_ev": [4.63, 4.49, 4.42, 3.84, 4.54, 3.82], "above_valence_edge_in_r2scan_ev": {"mean": 3.36, "standard_deviation": 0.33, "sites": 6}}, {"charges": "+2/−1", "above_valence_edge_in_hse06_ev": {"mean": 3.37, "standard_deviation": 0.23, "sites": 6}, "below_conduction_edge_in_hse06_ev": {"mean": 1.81, "standard_deviation": 0.23, "sites": 6}, "above_valence_edge_by_site_in_hse06_ev": [3.49, 3.41, 3.25, 2.97, 3.64, 3.44], "above_valence_edge_in_r2scan_ev": {"mean": 2.44, "standard_deviation": 0.23, "sites": 6}}, {"charges": "+1/−2", "above_valence_edge_in_hse06_ev": {"mean": 3.65, "standard_deviation": 0.31, "sites": 6}, "below_conduction_edge_in_hse06_ev": {"mean": 1.52, "standard_deviation": 0.25, "sites": 6}, "above_valence_edge_by_site_in_hse06_ev": [3.77, 3.91, 3.3, 3.38, 4.05, 3.48], "above_valence_edge_in_r2scan_ev": {"mean": 2.77, "standard_deviation": 0.29, "sites": 6}, "notes_on_hse06": ["At 3 of the 6 sites neither charge is the lowest anywhere in the gap."]}], "vertical_levels": [{"from_charge": "+3", "to_charge": "+2", "above_valence_edge_in_hse06_ev": {"mean": 3.39, "standard_deviation": 0.42, "sites": 5}, "below_conduction_edge_in_hse06_ev": {"mean": 1.75, "standard_deviation": 0.49, "sites": 5}, "above_valence_edge_by_site_in_hse06_ev": [3.07, null, 3.97, 3.2, 3.01, 3.69], "notes_on_hse06": ["At 1 of the 6 sites there is no value, as a carrier lay away from the defect, the orbital nearest the gap wasn't the defect's, the changed state wasn't found on it, or a calculation failed. The mean leaves such sites out."]}, {"from_charge": "+2", "to_charge": "+3", "above_valence_edge_in_hse06_ev": {"mean": -1.02, "standard_deviation": 0.12, "sites": 2}, "below_conduction_edge_in_hse06_ev": {"mean": 6.27, "standard_deviation": 0.03, "sites": 2}, "above_valence_edge_by_site_in_hse06_ev": [null, -0.94, -1.11, null, null, null], "notes_on_hse06": ["At 4 of the 6 sites there is no value, as a carrier lay away from the defect, the orbital nearest the gap wasn't the defect's, the changed state wasn't found on it, or a calculation failed. The mean leaves such sites out.", "At 2 of the 6 sites it lies within the valence band."]}, {"from_charge": "+2", "to_charge": "+1", "above_valence_edge_in_hse06_ev": {"mean": 5.17, "standard_deviation": 0.16, "sites": 2}, "below_conduction_edge_in_hse06_ev": {"mean": -0.06, "standard_deviation": 0.1, "sites": 2}, "above_valence_edge_by_site_in_hse06_ev": [null, null, null, 5.06, 5.28, null], "notes_on_hse06": ["At 4 of the 6 sites there is no value, as a carrier lay away from the defect, the orbital nearest the gap wasn't the defect's, the changed state wasn't found on it, or a calculation failed. The mean leaves such sites out.", "At 1 of the 6 sites it lies within the conduction band."]}, {"from_charge": "+1", "to_charge": "+2", "above_valence_edge_in_hse06_ev": {"mean": 0.7, "standard_deviation": 0.81, "sites": 6}, "below_conduction_edge_in_hse06_ev": {"mean": 4.47, "standard_deviation": 0.83, "sites": 6}, "above_valence_edge_by_site_in_hse06_ev": [0.15, 1.02, -0.24, 0.71, 2.1, 0.47], "notes_on_hse06": ["At 1 of the 6 sites it lies within the valence band."]}, {"from_charge": "+1", "to_charge": "0", "above_valence_edge_in_hse06_ev": {"mean": 5.16, "standard_deviation": 0.25, "sites": 4}, "below_conduction_edge_in_hse06_ev": {"mean": -0.02, "standard_deviation": 0.35, "sites": 4}, "above_valence_edge_by_site_in_hse06_ev": [5.06, null, 4.86, 5.36, null, 5.37], "notes_on_hse06": ["At 2 of the 6 sites there is no value, as a carrier lay away from the defect, the orbital nearest the gap wasn't the defect's, the changed state wasn't found on it, or a calculation failed. The mean leaves such sites out.", "At 2 of the 6 sites it lies within the conduction band."]}, {"from_charge": "0", "to_charge": "+1", "above_valence_edge_in_hse06_ev": {"mean": 0.75, "standard_deviation": 0.49, "sites": 6}, "below_conduction_edge_in_hse06_ev": {"mean": 4.43, "standard_deviation": 0.38, "sites": 6}, "above_valence_edge_by_site_in_hse06_ev": [1.37, 1.06, 0.25, 0.79, 0.91, 0.09]}, {"from_charge": "0", "to_charge": "−1", "above_valence_edge_in_hse06_ev": {"mean": 5.32, "standard_deviation": 0.38, "sites": 6}, "below_conduction_edge_in_hse06_ev": {"mean": -0.14, "standard_deviation": 0.33, "sites": 6}, "above_valence_edge_by_site_in_hse06_ev": [5.74, 5.45, 4.94, 5.7, 5.23, 4.83], "notes_on_hse06": ["At 4 of the 6 sites it lies within the conduction band."]}, {"from_charge": "−1", "to_charge": "0", "above_valence_edge_in_hse06_ev": {"mean": 1.64, "standard_deviation": 0.2, "sites": 6}, "below_conduction_edge_in_hse06_ev": {"mean": 3.53, "standard_deviation": 0.21, "sites": 6}, "above_valence_edge_by_site_in_hse06_ev": [1.55, 1.74, 1.8, 1.36, 1.89, 1.51]}, {"from_charge": "−1", "to_charge": "−2", "above_valence_edge_in_hse06_ev": {"mean": 6.21, "standard_deviation": 0.21, "sites": 6}, "below_conduction_edge_in_hse06_ev": {"mean": -1.04, "standard_deviation": 0.24, "sites": 6}, "above_valence_edge_by_site_in_hse06_ev": [5.99, 6.4, 6.42, 5.93, 6.34, 6.18], "notes_on_hse06": ["At all 6 sites it lies within the conduction band."]}, {"from_charge": "−2", "to_charge": "−1", "above_valence_edge_in_hse06_ev": {"mean": 2.5, "standard_deviation": 0.97, "sites": 6}, "below_conduction_edge_in_hse06_ev": {"mean": 2.67, "standard_deviation": 0.9, "sites": 6}, "above_valence_edge_by_site_in_hse06_ev": [2.72, 2.93, 2.39, 2.57, 3.66, 0.73]}, {"from_charge": "−2", "to_charge": "−3", "above_valence_edge_in_hse06_ev": {"mean": 5.93, "sites": 1}, "below_conduction_edge_in_hse06_ev": {"mean": -0.92, "sites": 1}, "above_valence_edge_by_site_in_hse06_ev": [null, null, null, null, null, 5.93], "notes_on_hse06": ["At 5 of the 6 sites there is no value, as a carrier lay away from the defect, the orbital nearest the gap wasn't the defect's, the changed state wasn't found on it, or a calculation failed. The mean leaves such sites out.", "At 1 of the 6 sites it lies within the conduction band."]}, {"from_charge": "−3", "to_charge": "−2", "above_valence_edge_in_hse06_ev": {"mean": 2.27, "standard_deviation": 0.48, "sites": 6}, "below_conduction_edge_in_hse06_ev": {"mean": 2.9, "standard_deviation": 0.48, "sites": 6}, "above_valence_edge_by_site_in_hse06_ev": [2.14, 2.57, 1.49, 2.27, 2.93, 2.21]}], "u_by_charge_in_hse06_ev": {"+2": {"mean": 2.71, "standard_deviation": 0.38, "sites": 6}, "+1": {"mean": -0.43, "standard_deviation": 0.65, "sites": 6}, "0": {"mean": 0.4, "standard_deviation": 0.62, "sites": 6}, "−1": {"mean": 0.88, "standard_deviation": 0.48, "sites": 6}, "−2": {"mean": -0.16, "standard_deviation": 0.94, "sites": 6}}, "states_in_hse06": [{"charge": "+3", "sites_by_where_its_carriers_lie": {"on or beside the defect": 6}, "sites_where_it_is_the_lowest_of_the_charges_tried_somewhere_in_the_gap": 6, "sites_by_unpaired_electrons": {"1": 6}, "sites_by_element_with_most_spin": {"C": 6}, "spin_on_the_added_C_where_the_state_has_unpaired_electrons": {"mean": 0.62, "standard_deviation": 0.02, "sites": 6}, "bonds_of_the_added_C": {"O": {"mean_number": 2.2, "mean_length_angstrom": 1.27}, "Mg": {"mean_number": 0.2, "mean_length_angstrom": 2.6}}, "formation_energy_in_r2scan_ev": {"mean": 0.12, "standard_deviation": 0.94, "sites": 6}}, {"charge": "+2", "sites_by_where_its_carriers_lie": {"on or beside the defect": 6}, "sites_where_it_is_the_lowest_of_the_charges_tried_somewhere_in_the_gap": 6, "sites_by_unpaired_electrons": {"0": 6}, "bonds_of_the_added_C": {"O": {"mean_number": 1.8, "mean_length_angstrom": 1.29}, "Al": {"mean_number": 0.5, "mean_length_angstrom": 2.08}, "Mg": {"mean_number": 0.5, "mean_length_angstrom": 2.3}}, "formation_energy_in_r2scan_ev": {"mean": 0.14, "standard_deviation": 0.7, "sites": 6}}, {"charge": "+1", "sites_by_where_its_carriers_lie": {"on or beside the defect": 6}, "sites_where_it_is_the_lowest_of_the_charges_tried_somewhere_in_the_gap": 1, "sites_by_unpaired_electrons": {"1": 6}, "sites_by_element_with_most_spin": {"C": 6}, "spin_on_the_added_C_where_the_state_has_unpaired_electrons": {"mean": 0.62, "standard_deviation": 0.08, "sites": 6}, "bonds_of_the_added_C": {"O": {"mean_number": 1.2, "mean_length_angstrom": 1.26}, "Al": {"mean_number": 0.8, "mean_length_angstrom": 2.05}, "Mg": {"mean_number": 0.7, "mean_length_angstrom": 2.37}}, "formation_energy_in_r2scan_ev": {"mean": 2.67, "standard_deviation": 0.54, "sites": 6}}, {"charge": "0", "sites_by_where_its_carriers_lie": {"on or beside the defect": 6}, "sites_where_it_is_the_lowest_of_the_charges_tried_somewhere_in_the_gap": 4, "sites_by_unpaired_electrons": {"0": 6}, "bonds_of_the_added_C": {"Al": {"mean_number": 1.8, "mean_length_angstrom": 2.0}, "O": {"mean_number": 1.0, "mean_length_angstrom": 1.28}, "Mg": {"mean_number": 0.2, "mean_length_angstrom": 2.12}}, "formation_energy_in_r2scan_ev": {"mean": 4.95, "standard_deviation": 0.15, "sites": 6}}, {"charge": "−1", "sites_by_where_its_carriers_lie": {"on or beside the defect": 6}, "sites_where_it_is_the_lowest_of_the_charges_tried_somewhere_in_the_gap": 5, "sites_by_unpaired_electrons": {"1": 6}, "sites_by_element_with_most_spin": {"C": 6}, "spin_on_the_added_C_where_the_state_has_unpaired_electrons": {"mean": 0.7, "standard_deviation": 0.04, "sites": 6}, "bonds_of_the_added_C": {"Al": {"mean_number": 2.0, "mean_length_angstrom": 1.95}, "O": {"mean_number": 1.0, "mean_length_angstrom": 1.42}, "Mg": {"mean_number": 0.5, "mean_length_angstrom": 2.35}}, "formation_energy_in_r2scan_ev": {"mean": 7.47, "standard_deviation": 0.22, "sites": 6}}, {"charge": "−2", "sites_by_where_its_carriers_lie": {"on or beside the defect": 6}, "sites_where_it_is_the_lowest_of_the_charges_tried_somewhere_in_the_gap": 3, "sites_by_unpaired_electrons": {"0": 5, "2": 1}, "sites_by_element_with_most_spin": {"C": 1}, "spin_on_the_added_C_where_the_state_has_unpaired_electrons": {"mean": 1.63, "sites": 1}, "bonds_of_the_added_C": {"Al": {"mean_number": 2.0, "mean_length_angstrom": 1.94}, "Mg": {"mean_number": 1.2, "mean_length_angstrom": 2.22}, "O": {"mean_number": 0.8, "mean_length_angstrom": 1.57}}, "formation_energy_in_r2scan_ev": {"mean": 10.97, "standard_deviation": 0.86, "sites": 6}}, {"charge": "−3", "sites_by_where_its_carriers_lie": {"on or beside the defect": 6}, "sites_where_it_is_the_lowest_of_the_charges_tried_somewhere_in_the_gap": 6, "sites_by_unpaired_electrons": {"1": 6}, "sites_by_element_with_most_spin": {"C": 6}, "spin_on_the_added_C_where_the_state_has_unpaired_electrons": {"mean": 0.76, "standard_deviation": 0.04, "sites": 6}, "bonds_of_the_added_C": {"Al": {"mean_number": 2.5, "mean_length_angstrom": 1.97}, "Mg": {"mean_number": 1.5, "mean_length_angstrom": 2.32}}, "formation_energy_in_r2scan_ev": {"mean": 14.19, "standard_deviation": 0.84, "sites": 6}}], "film": {"cells": 6, "atoms_in_a_cell": {"Al": 30, "Mg": 15, "O": 60}, "atoms_of_all_its_cells_by_number_of_bonds_in_r2scan": {"Al": {"4": 115, "5": 57, "6": 8}, "Mg": {"4": 20, "5": 57, "6": 13}, "O": {"2": 4, "3": 202, "4": 148, "5": 6}}, "density_in_r2scan_rvv10_g_per_cm3": 3.08, "static_dielectric_constant_in_r2scan": 8.49, "electronic_dielectric_constant_in_r2scan": 2.8, "gap_in_hse06_ev": 5.17, "gap_in_r2scan_ev": 4.1, "cells_found_to_trap_one_hole_stably_with_nothing_added_in_hse06": "6 of 6", "level_of_that_hole_above_valence_edge_in_hse06_ev": {"mean": 0.69, "standard_deviation": 0.19, "sites": 6}, "cells_found_to_trap_one_electron_stably_with_nothing_added_in_hse06": "1 of 6"}, "run_times": ["a batch of r²SCAN relaxations in our DFT code, 306 runs (105 to 106 atoms): 10 to 949 s each on 16 vCPUs (AMD EPYC, Intel Xeon).", "a batch of r²SCAN single points in our DFT code, 6 runs (105 atoms): 8 to 11 s each on 16 vCPUs (AMD EPYC).", "a batch of HSE06 relaxations in our DFT code, 63 runs (105 to 106 atoms): 54 to 476 s each on 16 vCPUs (AMD EPYC).", "a batch of HSE06 single points in our DFT code, 12 runs (105 to 106 atoms): 19 to 1,337 s each on 16 vCPUs (AMD EPYC)."]}